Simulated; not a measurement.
{"formula": "Rb2HCl", "space_group": "R-3m", "property": "relaxed structure and formation energy", "method": {"name": "r²SCAN+rVV10", "program": "dft"}, "notes": ["A learned potential took the relaxation's first steps, and DFT finished it. No distortion of lower symmetry was looked for, except any that an order of spins or orbitals brings, so the crystal may be unstable against one.", "The hull is built from a list of measured and predicted phases of these elements, in the same method. Most of those were relaxed by a learned potential and then loosely by DFT, which in a few left the potential's cell as it was.", "The formation energy leaves out zero-point energy, which matters with so much hydrogen.", "The formation energy is relative to bcc Rb, H₂ molecules and Cl₂ molecules.", "Our list of phases has no other structure of this formula, so none was compared.", "The gap in r²SCAN+rVV10 is typically 20 to 30% too narrow, by our tests."], "structure": {"cell": {"a": 4.425, "c": 21.858}, "sites": [["Rb", "6c", 0, 0, 0.2578], ["H", "3a", 0, 0, 0], ["Cl", "3b", 0, 0, 0.5]], "relaxed_in": "r²SCAN+rVV10", "before_relaxation": {"source": "a calculated one from the Alexandria database", "space_group": "R-3m", "cell": {"a": 4.513, "c": 22.26}, "sites": [["Rb", "6c", 0, 0, 0.2572], ["H", "3a", 0, 0, 0], ["Cl", "3b", 0, 0, 0.5]]}}, "values": {"formation_energy_eV_per_atom": -1.268, "energy_above_hull_meV_per_atom": 12, "cohesive_energy_eV_per_atom": 2.6, "band_gap_eV": 3.83, "gap_is_direct": false, "least_direct_gap_eV": 4.2, "density_g_per_cm3": 2.79, "volume_Å3_per_atom": 30.89, "magnetic_order": "none", "dimensions_of_bonding": 3, "is_polar": false, "nearest_neighbours_Å": {"Rb–H": 3.04, "Rb–Cl": 3.24}, "neighbours": {"Rb": "3 H at 3.04 Å and 3 Cl at 3.24 Å [RbH₃Cl₃ octahedron, uneven bonds, angles 86 to 93°]", "H": "6 Rb at 3.04 Å", "Cl": "6 Rb at 3.24 Å"}, "lowest_mixture_of_other_formulas": [{"formula": "RbCl", "space_group": "Pm-3m", "share_of_atoms": 0.5, "formation_energy_eV_per_atom": -2.282, "structure_is_from": "the Materials Project"}, {"formula": "RbH", "space_group": "Fm-3m", "share_of_atoms": 0.5, "formation_energy_eV_per_atom": -0.279, "structure_is_from": "the Materials Project"}], "energy_above_that_mixture_meV_per_atom": 12}, "notes_on_the_results": {"notes": ["The RbCl in the mixture lies 5 meV per atom below its usual form, which is in space group Fm-3m (COD 9009736).", "The relaxed crystal is itself among the listed phases, one from Alexandria.", "No moments survive from a start with parallel spins.", "The band gap is indirect, from a point near k = (0.33, 0.35, 0.19) to the zone-boundary point k = (0, 0, 1.5). The least direct gap lies at the zone-boundary point k = (0, 0, 1.5). Here k is in the reciprocal axes of the conventional cell."], "on_the_method": {"known_error": "On compounds with a large volume per atom in our tests, it missed measured formation enthalpies by 0.06 eV per atom and volumes by 1.7% on average. Its competing phases and elements may have used any of our builds. Put on one zero, their energies agreed within 0.13 meV per atom in nine of ten, but about one magnetic run in fifty ended in another state."}}, "run_times": {"relaxation_and_ground_state": ["The learned potential PET-MAD, first guess at the structure, which DFT may not use (4 atoms): 15 s on 4 vCPUs (AMD EPYC).", "r²SCAN+rVV10 single point (4 atoms, 108 k-points, spin-polarised): 7 s on 4 vCPUs (Intel Xeon).", "r²SCAN+rVV10 relaxation, 2 runs (4 atoms): 8 s (338 k-points, 2 steps) and 9 s (108 k-points, 5 steps) on 4 vCPUs (Intel Xeon).", "r²SCAN+rVV10 single point with band energies, 3 runs (4 atoms, 108 k-points): from 5 s (bands at 7 k-points) to 7 s (bands at 43 k-points) on 4 vCPUs (Intel Xeon), summing to 18 s.", "Together these used 3.8 vCPU-minutes."]}}